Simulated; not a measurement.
{"formula": "AsOF", "space_group": "P2_1", "property": "band gap under pressure", "method": {"name": "r²SCAN+rVV10, from cells of slightly less and more volume with the shape and atoms relaxed, at 0 K", "program": "dft", "known_error": "In our tests of r²SCAN on nine mostly stiff crystals without moments, the gap's dE/d ln V was on average 1.0 eV from the measured one and its dE/dP 7 meV per GPa, though a soft crystal's error per GPa can be many times that."}, "notes": ["Its molecules, chains or layers are only weakly bound to one another, so the modulus, and any slope per GPa, is rough.", "The remaining notes are on the crystal's structure and ground state.", "The gap in r²SCAN+rVV10 is typically 20 to 30% too narrow, by our tests."], "caution": "Some of these results are doubtful; see the notes after them.", "values": {"gap_slope_with_pressure_meV_per_GPa": -24.3, "gap_slope_with_log_volume_eV": 0.27, "least_direct_gap_slope_with_log_volume_eV": 1.48, "hydrostatic_bulk_modulus_GPa": 11.0}, "structure": {"cell": {"a": 4.091, "b": 4.363, "c": 5.549, "beta": 104.79}, "sites": [["As", "2a", 0.165, 0, 0.2008], ["O", "2a", 0.1936, 0.6926, 0.9973], ["F", "2a", 0.1056, 0.2955, 0.6533]], "relaxed_in": "r²SCAN+rVV10", "starting_structure": "a calculated one from the Alexandria database"}, "ground_state": {"method": "r²SCAN+rVV10", "program": "dft", "energy_above_hull_meV_per_atom": 10, "band_gap_eV": 4.51, "magnetic_order": "none"}, "notes_on_the_results": {"notes": ["With 2% less and more volume (steps of 0.02 in ln V), and the shape and atoms relaxed, the pressure changes by +0.23 and −0.21 GPa, which is a bulk modulus of 11.0 GPa. Each 1% of volume changes a by 0.37%, b by 0.18% and c by 0.23%, and the angles too.", "The r²SCAN+rVV10 gap changes by −5 meV when squeezed and by +6 meV when stretched, so dE/d ln V is 0.27 eV and dE/dP is −24.3 meV per GPa.", "The least direct gap changes by −30 meV when squeezed and by +29 meV when stretched, so its dE/d ln V is 1.48 eV and its dE/dP is −134.9 meV per GPa.", "A slope of under 1 eV in the volume is within the method's error, so even its sign is unsure.", "The remaining notes are on the crystal's structure and ground state.", "The crystal's relaxation began in space group P1 with 6 atoms in the primitive cell, and ended within 0.03 Å of the higher symmetry of space group P2_1.", "The crystal lies 10 meV per atom above another structure of this formula, one from Alexandria in space group Cc."]}, "run_times": {"this_property": ["r²SCAN+rVV10 relaxation in a fixed cell, 11 runs (6 atoms, 420 k-points): from 9 s (2 steps) to 27 s (6 steps) on 16 vCPUs, summing to 3.1 min.", "r²SCAN+rVV10 single point with band energies, 3 runs (6 atoms, 96 k-points, bands at 102 k-points): 13 s each on 4 vCPUs (AMD EPYC), summing to 39 s.", "Together these used 52 vCPU-minutes."]}}